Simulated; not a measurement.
{"material": "amorphous Si₇₀Ge₃₀ oxide", "nominal_atomic_percent": {"Ge": 10.0, "O": 66.67, "Si": 23.33}, "how_its_cells_were_made": "The learned potential PET-MAD-S 1.6 cooled 6 melts of about 100 atoms (starting temperature 4000 to 4500 K) at 88 to 99 K/ps, with its pressure corrected to DFT's, to 45% of their starting temperature, and then to 300 K in a few ps. VASP, in r²SCAN+rVV10 without spin, then relaxed each glass's atoms and volume at 0 K. Springs kept the hot anions from pairing. So fast a quench leaves more disorder than a real glass has, and the composition may really crystallise or unmix.", "cells": 6, "density": {"method": "The volume that VASP's r²SCAN+rVV10 gave after the learned potential's quench.", "known_error": "It was 4% from the measured density (root mean square) in 45 oxide glasses and dense films.", "caution": "Some of these results are doubtful; see the notes after them.", "g_per_cm3": 2.72, "notes_on_the_results": {"caution": ["In cell 1, 8.5% of the volume lies over 2.2 Å from any atom, where another cell of this glass has 2%. Such holes can put the density, the conductivity and the dielectric constants far under a dense film's."]}}, "thermal_conductivity": {"method": "Calculated by the harmonic theory of Allen and Feldman, in r²SCAN+rVV10 without spin, by our plane-wave PAW DFT code. That relaxed each cell's atoms again at its volume, to 0.003 eV/Å, and found its force constants by perturbation theory, at 500 eV and Γ. They were interpolated to 4×4×4 wavevectors, with the long-ranged forces of the Born charges. A mode's diffusivity sums its couplings to the others by the heat flux, and we gave that sum's delta function a Gaussian's standard deviation of 1.4 to 1.5 meV, which is four spacings of the lower half of the modes. The modes have Bose–Einstein statistics, and the structure is frozen at every temperature. Anharmonicity, the long free paths of sound waves, any electrons' heat and a film's interfaces are left out.", "known_error": "It usually reads low, and it failed its check on films. For about 55 bulk oxide glasses at room temperature, it gave a median 0.8 of the measured value, and 0.65 to 1.1 for eight in ten. About a quarter of those were measured as diffusivities, which we multiplied by our own heat capacities. For 19 oxide and nitride films the median was 0.8 too, but that range was 0.5 to 1.6, and it predicted the changes between one laboratory's films no better than assuming none. In–Zn and In–Ga–Zn oxides read 0.45 to 0.75, and no oxide of Hf or Zr could be checked. Other temperatures are nearly unchecked, and the cold values can be much lower still, as Si₃N₄'s was at 100 K.", "numerical_tests": "In tests on three to fourteen oxide cells each, other k-points, a higher cutoff or HSE06 moved the value at 300 K by under 2%. Twice the atoms moved Al₂O₃'s by 2%, and SiO₂'s by −1 ± 8%. VASP's force constants, with our own sum, agreed within 3% in two cells.", "at_300_k_w_per_m_k": 0.781, "its_standard_error_over_the_cells": 0.03, "by_cell_at_300_k_w_per_m_k": {"1": 0.713, "2": 0.892, "3": 0.818, "4": 0.69, "5": 0.804, "6": 0.771}, "thermal_diffusivity_at_300_k_mm2_per_s": 0.452, "by_temperature_w_per_m_k": {"100 K": 0.445, "150 K": 0.584, "200 K": 0.674, "250 K": 0.735, "300 K": 0.781, "400 K": 0.845, "500 K": 0.885, "600 K": 0.911}}, "minimum_thermal_conductivity": {"method": "Cahill and Pohl's formula, for comparison, with the speeds of sound from Voigt's averages of VASP's r²SCAN+rVV10 elastic constants. For those a learned potential proposed how the ions follow a strain.", "known_error": "For about 75 oxides and nitrides, the value at 300 K was a median 1.0 times the measured one, and 0.7 to 1.6 for eight in ten. Such cells' Young's moduli average about a fifth under the measured ones, so the speeds are probably a tenth low.", "longitudinal_and_transverse_speeds_km_per_s": [5.11, 3.07], "at_300_k_w_per_m_k": 0.93, "at_high_temperature_w_per_m_k": 1.0}, "thermodynamics": {"method": "Our harmonic sums over the same r²SCAN+rVV10 modes of our DFT code, at constant volume.", "known_error": "They weren't checked against measurements. They leave out anharmonicity, expansion, the glass transition and the configurational entropy.", "heat_capacity_j_per_g_k": {"100 K": 0.243, "150 K": 0.37, "200 K": 0.474, "250 K": 0.561, "300 K": 0.633, "400 K": 0.743, "500 K": 0.816, "600 K": 0.866}, "vibrational_entropy_at_300_k_j_per_k_and_mole_of_atoms": 15.6, "zero_point_energy_mev_per_atom": 97.2}, "vibrations": {"method": "Our sums over the same harmonic r²SCAN+rVV10 modes and Allen–Feldman diffusivities of our DFT code, with the cells pooled. A participation ratio is 1 where all atoms share a mode's energy equally.", "known_error": "They weren't checked against measurements. In four cells of various glasses, VASP's wavenumbers agreed within about 5 cm⁻¹ (root mean square). So small a cell describes the lowest band poorly, and overstates a localised mode's participation ratio.", "columns": ["per cent of the modes", "their mean diffusivity in mm²/s", "per cent of the conductivity at 300 K", "their mean participation ratio at Γ", "per cent of the infrared intensity at Γ, by the Born charges of every cell"], "by_wavenumber_per_cm": {"0 to 100": [7.4, 0.884, 23.0, 0.44, 0.1], "100 to 200": [12.9, 0.735, 32.2, 0.47, 0.6], "200 to 300": [13.5, 0.478, 20.5, 0.45, 2.8], "300 to 400": [12.8, 0.307, 11.1, 0.43, 5.2], "400 to 500": [9.9, 0.236, 5.8, 0.38, 7.7], "500 to 600": [5.6, 0.175, 2.0, 0.28, 2.7], "600 to 700": [6.6, 0.153, 1.7, 0.23, 3.7], "700 to 800": [6.3, 0.148, 1.3, 0.21, 5.0], "800 to 900": [5.4, 0.087, 0.5, 0.13, 8.3], "900 to 1000": [5.1, 0.104, 0.4, 0.11, 23.2], "1000 to 1100": [7.5, 0.186, 0.8, 0.18, 27.8], "1100 to 1200": [5.9, 0.248, 0.7, 0.17, 11.7], "1200 to 1300": [1.1, 0.151, 0.1, 0.06, 1.1], "1300 to 1400": [0.1, 0.018, 0.0, 0.02, 0.2]}}, "dielectric_response": {"method": "Perturbation theory in r²SCAN+rVV10 by our DFT code, on a shifted 2×2×2 mesh, with the ions' part from the harmonic modes at Γ. One soft mode can dominate that part in a cell, so these are medians over every cell.", "known_error": "These weren't themselves checked against measurements. In 356 oxide cells both constants were a median 2% above those of a method in VASP, whose static constant erred by about 25% against measured oxides. That one was 1.6 to 1.8 times too high for five of nine films with much La or Zr, and only 0.4 to 0.6 of the four highest measured constants, those of Nb₂O₅, SrTa₂O₆, LaLuO₃ and a bismuth borate.", "electronic_dielectric_constant": 2.3, "static_dielectric_constant": 4.4, "mean_born_charges_e": {"Ge": 3.19, "O": -1.62, "Si": 3.25}}, "run_times": ["r²SCAN+rVV10 relaxation, perturbation theory with a field and Allen–Feldman sums in our DFT code, 6 runs (99 to 102 atoms): 428 to 631 s each on 16 vCPUs (AMD EPYC)."]}